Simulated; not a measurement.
{"formula": "Li2Hf(OH)6", "space_group": "R-3", "property": "spin–orbit splittings at the band edges", "method": {"name": "r²SCAN with spin–orbit coupling", "program": "dft", "known_error": "In our tests on 11 semiconductors with no atom heavier than tellurium, r²SCAN's split-off energies were typically 5% under the measured ones (in Carrier and Wei, arXiv:cond-mat/0403409), while its gaps are usually too narrow, and its spin splittings have had only one test against measurement (Sakano et al., arXiv:1205.3005)."}, "notes": ["The bands, and so the gap, were made self-consistent with spin–orbit coupling, with no atom moved.", "The crystal has an inversion, which with time reversal keeps every level twofold, so no band's spins are split.", "The remaining notes are on the crystal's structure and ground state.", "The gap in r²SCAN+rVV10 is typically 20 to 30% too narrow, by our tests."], "structure": {"cell": {"a": 5.451, "c": 13.864}, "sites": [["Li", "6c", 0, 0, 0.346], ["Hf", "3a", 0, 0, 0], ["O", "18f", 0.0114, 0.3236, 0.0802], ["H", "18f", -0.0369, 0.2606, 0.8086]], "relaxed_in": "r²SCAN+rVV10", "starting_structure": "a calculated one from the Open Quantum Materials Database"}, "values": {"r²SCAN_gap_without_the_coupling_eV": 6.15, "r²SCAN_gap_with_the_coupling_eV": 6.13, "valence_top_at": "Γ", "conduction_bottom_at": "Γ", "valence_spin_splitting_meV": 0, "valence_spin_splitting_coefficient_α_eV_Å": 0, "conduction_spin_splitting_meV": 0, "conduction_spin_splitting_coefficient_α_eV_Å": 0}, "ground_state": {"method": "r²SCAN+rVV10", "program": "dft", "energy_above_hull_meV_per_atom": 47, "magnetic_order": "none"}, "notes_on_the_results": {"notes": ["Without the coupling, neither edge is a threefold level that lies clear of the other bands, so no split-off energy is given."]}, "run_times": {"this_property": ["r²SCAN single point, 2 runs (15 atoms): 9 s (98 k-points) and 16 s (7×7×7 k-mesh) on 4 vCPUs (Intel Xeon).", "r²SCAN single point with band energies, 2 runs (15 atoms, 98 k-points): 7 s (bands at 3 k-points) and 12 s (bands at 88 k-points) on 4 vCPUs (Intel Xeon).", "r²SCAN+SOC single point with band energies (15 atoms, 98 k-points, with a search for the band edges over many further k-points): 12 s on 16 vCPUs (Intel Xeon).", "Together these used 6.1 vCPU-minutes."]}}